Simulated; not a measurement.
{"formula": "La6IrO12", "space_group": "R-3", "property": "lattice thermal conductivity", "of": {"temperature_K": 300}, "method": {"name": "the phonons' Boltzmann equation with three-phonon, four-phonon and isotope scattering but none by spins, and wave-like tunnelling between branches, on forces from r²SCAN", "program": "The DFT code, phono3py 4.13 and FourPhonon 1.3, with our own scripts for the force constants", "known_error": "In our test of r²SCAN near 300 K on 44 crystals that are bonded in three dimensions, it lay typically 13% above single crystals' measured values and 50% above polycrystals', and one in ten was off by a factor of 2. None of those was a metal or a magnet, or held hydrogen."}, "notes": ["The crystal is taken as perfectly ordered, and any mixing of its elements on one kind of site, as in a solid solution, would usually lower the conductivity, and greatly if their masses differ widely.", "The conductivity is a mean over directions, for the perfect lattice as it is at 0 K, whether or not that survives to this temperature.", "The force constants were fitted to the forces in 38 randomly displaced supercells, with Born charges found by perturbation theory with PBEsol+U, on the crystal as relaxed in that, with a U of 2.5 eV on Ir.", "The strongest bonds set the cubic forces' share, which says little of a loosely held atom.", "The carriers' medians are weighted by the heat that each mode carries, and that of the free path needn't be the product of the other two. These medians follow whichever modes still carry the heat, so more scattering can raise them.", "Branches are counted from the lowest at each wavevector.", "The phonons' mesh has 375 wavevectors, and a listed mode's share of the heat is that of all its equivalent wavevectors together. The modes nearest Γ also stand for the longer waves that the mesh misses, so their shares, and those of the lowest frequencies, depend on the mesh.", "Tunnelling between branches is in the conductivity, and is left out of the shares of the heat and of the medians.", "The grains' walls are taken to scatter every phonon. The values by axis within one grain have the bulk crystal's tunnelling.", "The heat capacity and the diffusivity too are the vibrations' alone.", "Wavevectors q are in the reciprocal axes of the conventional cell.", "The values leave out spin–orbit coupling.", "The remaining notes are on the crystal's structure and ground state.", "With spin–orbit coupling a gap in r²SCAN is usually too narrow, so it needn't be nearer the real one than the gap without.", "The magnetic orders were compared without spin–orbit coupling, which is strong on Ir, and can change which is lowest.", "r²SCAN can choose the wrong magnetic order, or give one to a crystal that really has none."], "caution": "The crystal's structure or ground state is in some doubt; see the notes after the results.", "values": {"conductivity_W_per_m_K": 4.0, "conductivity_by_axis_W_per_m_K": {"a": 3.7, "b": 3.7, "c": 4.7}, "isotopically_pure_conductivity_W_per_m_K": 4.0, "conductivity_in_100_nm_grains_W_per_m_K": 2.7, "conductivity_by_axis_within_one_100_nm_grain_W_per_m_K": {"a": 2.6, "b": 2.6, "c": 3.0}, "frequency_below_which_heat_is_carried_in_100_nm_grains_cm-1": {"50%": 59, "90%": 153}, "percent_of_heat_by_the_lowest_three_branches_in_100_nm_grains": 65, "lattice_thermal_diffusivity_mm2_per_s": 1.9, "isochoric_heat_capacity_MJ_per_m3_K": 2.16, "heat_carriers": {"median_free_path_nm": 38, "median_speed_km_per_s": 2.6, "median_lifetime_ps": 16, "percent_of_heat_capacity_that_carries_half_the_heat": 0.66}, "frequency_below_which_heat_is_carried_cm-1": {"50%": 53, "90%": 124}, "percent_of_heat_by_frequency_cm-1": {"0 to 20": 6, "20 to 40": 32, "40 to 60": 28, "60 to 80": 12, "80 to 100": 6, "100 to 120": 5, "120 to 140": 3, "140 to 160": 2, "160 to 180": 1, "180 to 200": 0, "over 200": 5}, "percent_of_heat_by_branch": {"1": 28, "2": 27, "3": 22, "4": 4, "5": 2, "6": 1, "7 to 57": 17}, "modes_that_carry_the_most_heat": [{"branch": 3, "at": "q = (1/5, 0, 0)", "equivalent_wavevectors": 6, "frequency_cm-1": 40, "speed_km_per_s": 5.2, "lifetime_ps": 20, "percent_of_heat": 5.8}, {"branch": 2, "at": "q = (1/5, 0, 0)", "equivalent_wavevectors": 6, "frequency_cm-1": 21, "speed_km_per_s": 2.7, "lifetime_ps": 64, "percent_of_heat": 5.1}, {"branch": 3, "at": "q = (0, 1/5, 1/5)", "equivalent_wavevectors": 6, "frequency_cm-1": 53, "speed_km_per_s": 5.1, "lifetime_ps": 19, "percent_of_heat": 4.4}, {"branch": 1, "at": "q = (1/5, 0, 0)", "equivalent_wavevectors": 6, "frequency_cm-1": 20, "speed_km_per_s": 2.6, "lifetime_ps": 49, "percent_of_heat": 3.8}, {"branch": 3, "at": "q = (1/5, 0, 1/5)", "equivalent_wavevectors": 6, "frequency_cm-1": 53, "speed_km_per_s": 5.0, "lifetime_ps": 16, "percent_of_heat": 3.6}, {"branch": 2, "at": "q = (0, 0, 1/5)", "equivalent_wavevectors": 2, "frequency_cm-1": 19, "speed_km_per_s": 2.8, "lifetime_ps": 120, "percent_of_heat": 3.1}, {"branch": 1, "at": "q = (0, 0, 1/5)", "equivalent_wavevectors": 2, "frequency_cm-1": 19, "speed_km_per_s": 2.8, "lifetime_ps": 120, "percent_of_heat": 3.1}, {"branch": 3, "at": "q = (0, 0, 1/5)", "equivalent_wavevectors": 2, "frequency_cm-1": 37, "speed_km_per_s": 5.4, "lifetime_ps": 29, "percent_of_heat": 2.9}], "heat_capacity_weighted_anharmonic_linewidth_percent_of_frequency": 2.5, "cubic_forces_at_classical_thermal_displacements_percent_of_harmonic": 15, "four_phonon_percent_of_heat_carrying_phonons_scattering": 5, "tunnelling_percent_of_conductivity": 9}, "structure": {"cell": {"a": 10.308, "c": 9.927}, "sites": [["La", "18f", 0.0478, 0.2557, 0.6489], ["Ir", "3a", 0, 0, 0], ["O", "18f", 0.0375, 0.228, 0.405], ["O", "18f", 0.0421, 0.1772, 0.8941]], "relaxed_in": "r²SCAN", "starting_structure": "a calculated one from the Alexandria database"}, "ground_state": {"method": "r²SCAN", "program": "dft", "energy_above_hull_meV_per_atom": 0, "magnetic_order": "antiferromagnetic"}, "notes_on_the_results": {"notes": ["The forces are those of the antiferromagnetic state that was calculated, at 0 K. Its spins then have less symmetry than the crystal, so the fit averages the force constants over their domains, and misses the harmonic forces by 0.2%. Heat that the spins carry is left out, and so is their scattering of phonons. That scattering would lower the lattice's part, above all where the spins are disordered. In our test at 300 K, MnF₂, MnO and MnTe, and NiO and Fe₂O₃ with a U, came out at 0.7 to 1.4 times their measured conductivities, but Cr₂O₃ at 3.4 times.", "The conductivity would be 4% higher without four-phonon scattering, and unchanged in the relaxation-time approximation.", "Our own correction for the longest sound waves, which phono3py's mesh samples poorly, gives 15% of the conductivity.", "Tunnelling isn't calculated again for the mean values without four-phonon scattering, with one isotope of each element and in grains, but is held at 0.38 W/(m K).", "By the fitted force constants, the lowest optical mode at Γ is 85 cm⁻¹, moving the atoms mostly perpendicular to c, with 95% of its kinetic energy on La; and the lowest mode of the waves that double the cell, at q = (1/2, 0, 1/2), is 61 cm⁻¹, moving the atoms mostly perpendicular to c, with 63% of its kinetic energy on La, 24% on Ir and 12% on O.", "A separate calculation of its harmonic spectrum, by frozen waves, found no imaginary mode at its own wavevectors.", "The remaining notes are on the crystal's structure and ground state.", "The ground state's band edges weren't searched for again with spin–orbit coupling, so its gap with that may be too wide.", "Without a U, the gap in r²SCAN of a compound with moments on an open d shell can be several times too narrow."]}, "run_times": {"this_property": ["Drawing of randomly displaced supercells: 3 s on 4 vCPUs (Intel Xeon).", "r²SCAN single point, 13 runs (spin-polarised): from 4 s (152 atoms, 4 k-points) to 7 s (190 atoms, 3 k-points) on one H100 GPU, summing to 65 s.", "r²SCAN single point, 19 runs (spin-polarised): from 57 s (190 atoms, 2 k-points) to 4.7 min (190 atoms, 8 k-points) on 16 vCPUs, summing to 49 min.", "r²SCAN single point, 10 runs (spin-polarised): from 83 s (152 atoms, 2 k-points) to 8.8 min (114 atoms, 3 k-points) on 4 vCPUs, summing to 28 min.", "PBEsol+U single point, 3 runs (38 atoms, spin-polarised): from 52 s (18 k-points) to 3.5 min (72 k-points) on 4 vCPUs (Intel Xeon), summing to 7.0 min.", "PBEsol+U relaxation (38 atoms, 18 k-points, spin-polarised, 6 steps): 66 s on 4 vCPUs (Intel Xeon 6975P-C).", "PBEsol+U relaxation (38 atoms, 36 k-points, spin-polarised, 2 steps): 4 s on one H100 GPU.", "PBEsol+U single point with band energies, 2 runs (38 atoms, 72 k-points, spin-polarised): 5 s (bands at 46 k-points) and 7 s (bands at 158 k-points) on one H100 GPU.", "PBEsol+U DFPT permittivity and Born charges with their ground state (38 atoms, 40 k-points, 96-point k-mesh for the field's response in a reduced basis, spin-polarised): 15 min on 32 vCPUs (Intel Xeon).", "phono3py and FourPhonon, phonon Boltzmann transport with three-phonon scattering and randomly sampled four-phonon processes, after a fit of force constants to given forces (19 atoms, 375 three-phonon q-points): 3.4 min on 16 vCPUs (AMD EPYC).", "Together these used 24 vCPU-hours and 80 s of an H100."]}}